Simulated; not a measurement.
{"formula": "SrIrSi2", "space_group": "Cmcm", "property": "surface energy and work function", "of": {"face": "(0 0 1)", "termination": "SrIrSi2, with SrIrSi2 at 2.03 Å beneath it as cut"}, "method": {"name": "r²SCAN on a slab", "program": "dft", "known_error": "In our r²SCAN tests, work functions were 0.2 eV too low on average and up to 0.7 (37 faces of 16 crystals), and five elements' mean surface energies within 21% of measurement; compounds' are untested."}, "notes": ["The surface stress is rough: in our test on one face of a metal, it went from 0.8 to 1.9 N/m with the mesh and the thickness.", "The cut breaks 15.5 Sr–Si (3.19 to 3.22 Å), 10.3 Sr–Ir (3.29 Å), 5.2 Ir–Si (2.39 Å) and 2.6 Si–Si (2.47 Å) bonds per nm², for the two new faces together.", "The slab is bare and stoichiometric. A learned potential (PET-OMat) chose its cut and starting positions, from which r²SCAN relaxed it. A reconstruction may have been missed, and no other thickness was tried.", "The values leave out spin–orbit coupling."], "structure": {"cell": {"a": 4.487, "b": 17.264, "c": 4.058}, "sites": [["Sr", "4c", 0, 0.1048, 0.25], ["Ir", "4c", 0, 0.32, 0.25], ["Si", "4c", 0, 0.4592, 0.25], ["Si", "4c", 0, 0.7528, 0.25]], "relaxed_in": "r²SCAN", "starting_structure": "a calculated one from the Alexandria database", "slab": {"atoms": 24, "thickness_A": 12.2, "surface_cell": {"a": 4.49, "b": 8.92, "gamma": 75.4}}}, "values": {"surface_energy_J_per_m2": 1.09, "work_function_eV": 3.66, "tensile_surface_stress_averaged_over_directions_N_per_m": 2.8, "outer_atoms_move_out_from_slab_middle_A": {"Sr": 0.18, "Ir": -0.04, "Si": -0.04}}, "ground_state": {"method": "r²SCAN", "program": "dft", "energy_above_hull_meV_per_atom": 29, "magnetic_order": "none"}, "notes_on_the_results": {"notes": ["The remaining notes are on the crystal's structure and ground state.", "Another structure of this formula, one built by analogy with a form of BaIrSi₂, in space group C222_1, lies 26 meV per atom below the crystal."]}, "run_times": {"this_property": ["The learned potential PET-OMat, first guess at the structure, which DFT may not use (8 atoms): 14 s on 4 vCPUs (Intel Xeon).", "The learned potential PET-OMat, screening and relaxations of candidate slabs, 3 runs (at most 112 atoms): from 23 s (1 face) to 4.9 min (13 faces) on 16 vCPUs (AMD EPYC), summing to 6.0 min.", "r²SCAN relaxation in a fixed cell, 4 runs (cell with vacuum): from 15 s (16 atoms, 81 k-points, 5 steps) to 40 s (24 atoms, 45 k-points, 6 steps) on 16 vCPUs (AMD EPYC), summing to 1.9 min.", "r²SCAN single point, 8 runs: from 21 s (8 atoms, 1,470 k-points) to 90 s (32 atoms, 81 k-points, cell with vacuum) on 16 vCPUs (Intel Xeon), summing to 6.0 min.", "Together these used 3.7 vCPU-hours.", "These runs were for 4 cuts of its faces together."]}}